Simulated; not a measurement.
{"formula": "Ti4GeN2", "space_group": "Cmcm", "property": "electric field gradients and quadrupole couplings", "method": {"name": "r²SCAN", "program": "dft", "known_error": "In our tests on 74 crystals, 83 quadrupole couplings of various elements lay typically 10% from the measured ones, and within 25% four times in five, though small ones can be far off."}, "notes": ["The gradients are for atoms at rest. Vzz is the tensor's principal value of largest size. A coupling is the size of eQVzz/h, for the isotope's tabulated quadrupole moment Q (Stone, IAEA, INDC(NDS)-0833, 2021). A site's number counts its element's sites in the structure's order."], "caution": "Some of these results are doubtful; see the notes after them.", "structure": {"cell": {"a": 3.183, "b": 10.197, "c": 10.617}, "sites": [["Ti", "4a", 0, 0, 0], ["Ti", "4c", 0, 0.4168, 0.25], ["Ti", "8f", 0, 0.2594, 0.6042], ["Ge", "4c", 0, 0.109, 0.25], ["N", "8f", 0, 0.3658, 0.0612]], "relaxed_in": "r²SCAN", "starting_structure": "a calculated one from the Alexandria database"}, "values": {"sites": {"Ti1": {"Vzz_1e21_V_per_m2": 3.5, "asymmetry": 0.02, "isotope": "49Ti", "quadrupole_coupling_size_MHz": 20.9, "highest_NQR_line_MHz": 4.48}, "Ti2": {"Vzz_1e21_V_per_m2": 4.5, "asymmetry": 0.36, "isotope": "49Ti", "quadrupole_coupling_size_MHz": 26.9, "highest_NQR_line_MHz": 5.69}, "Ti3": {"Vzz_1e21_V_per_m2": -3.45, "asymmetry": 0.72, "isotope": "49Ti", "quadrupole_coupling_size_MHz": 20.6, "highest_NQR_line_MHz": 4.18}, "Ge": {"Vzz_1e21_V_per_m2": -1.28, "asymmetry": 0.98, "isotope": "73Ge", "quadrupole_coupling_size_MHz": 6.06, "highest_NQR_line_MHz": 0.928}, "N": {"Vzz_1e21_V_per_m2": -1.15, "asymmetry": 0.71, "Vzz_axis": "towards a neighbouring Ti", "isotope": "14N", "quadrupole_coupling_size_MHz": 0.57, "highest_NQR_line_MHz": 0.528}}}, "ground_state": {"method": "r²SCAN", "program": "dft", "energy_above_hull_meV_per_atom": 46, "magnetic_order": "none"}, "notes_on_the_results": {"notes": ["By Löwdin's projections, N's p orbital along the axis of Vzz holds 1.44 electrons, and the two across it 1.41 each on average. These counts move charge from anions to cations, so they compare only between sites with like neighbours, and to about 0.03 electron. In our tests an imbalance of under 0.2 electron followed the gradient poorly.", "At Ti1, Ti2, Ti3 and Ge, a coarser mesh of k-points may change the gradient by up to a quarter, or by 0.04 × 10²¹ V/m² where it is small.", "Where the asymmetry is near 1, Vzz's sign and axis say little."]}, "run_times": {"this_property": ["r²SCAN single point with electric field gradients, 2 runs (14 atoms): 10 s (576 k-points) and 18 s (1,176 k-points) on 16 vCPUs (AMD EPYC).", "r²SCAN single point (14 atoms, 576 k-points): 16 s on 16 vCPUs (AMD EPYC).", "Together these used 12 vCPU-minutes."]}}